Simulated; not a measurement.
{"material": "amorphous SiO₂/largely crystalline HfO₂ with an oxide layer of 50% Dy and 50% La", "family": "dipole layers between amorphous silica and largely crystalline hafnia", "design": {"dopant": "La", "codopant": "Dy", "share": 50}, "added_cations_1e14_per_cm2": {"Dy": 3.63, "La": 3.63}, "method": "Learned potentials made this structure. NEP89 quenched the two films, and PET-MAD relaxed them, and then, with every mass set to 25 u, melted the middle of the stack at 5000 K, held it at 3200 K for 4.5 ps, cooled it to 1400 K in 9 ps and then to 100 K, and relaxed it. r²SCAN in our DFT code at 500 eV (PAW, Γ point, dipole correction) then relaxed it for up to 12 steps, towards 0.12 eV/Å. Atoms tagged 0 stayed where the potentials put them, and those tagged 2 moved as one body. The undoped stacks' and crystalline oxides' values were calculated beforehand in our DFT code, with the same PAW files. A threshold shift is the vacuum step of a blank, which is the same stack with a layer of HfO₂, less this stack's. The learned potential is poor for open 4f shells, so it melted Y in place of Dy, and only the DFT relaxation tells the two apart. There Dy is trivalent, with its 4f electrons held in the core, so their levels are left out of the gap.", "check_against_measurements": "This method missed its check: for six elements, differences between mean shifts were 0.32 V off, where 0.25 was allowed and predicting no change gives 0.44. That supports a large change's direction, and not its size. The other quantities are unchecked. Measured with Dy alone, in other stacks: about −0.25 V from a 1 nm cap, of which an unknown share reached the interface (Van Elshocht et al., Journal of Vacuum Science and Technology B 27, 209, 2009).", "limits": "There is no silicon channel, gate metal or fixed charge, and the layer was put at the interface by hand. The potentials have no explicit long-range electrostatics. PET-MAD's energies favour large dipoles more than r²SCAN's do, so it probably exaggerates differences between layers. The slab's free faces can set its gap. The melt's height is fixed by an assumed volume for each oxide, which the added thickness mostly repeats.", "note": "This is one small glass. Its step scatters from glass to glass by 0.6 to 1.2 V, depending on the layer, so only the mean of many is a prediction. A state's shares are as our DFT code divides it among the atoms, and another division would give other shares.", "caution": "Some of these results are doubtful; see the notes after them.", "zero_of_the_shifts": "The blank only adds HfO₂ to HfO₂, which should shift nothing, yet its vacuum step lies 0.26 ± 0.05 V from that of the stack with no layer, for an unknown cause. So the zero of these shifts is unsure by about that much, and those from the blank were mostly more negative than the measured ones.", "threshold_shift_of_all_cells_V": {"mean": -0.479, "standard_error": 0.073, "cells": 128, "mean_from_the_stack_with_no_layer": -0.215}, "r2SCAN": {"vacuum_step_hafnia_less_silica_eV": -2.157, "slab_gap_eV": 3.548, "highest_filled_state_shares": {"Si": 0.04, "O": 0.95, "Hf": 0.0, "La": 0.01, "Dy": 0.0}, "lowest_empty_state_shares": {"Si": 0.0, "O": 0.4, "Hf": 0.59, "La": 0.01, "Dy": 0.0}, "threshold_shift_V": 1.536, "largest_force_left_eV_per_angstrom": 0.074, "dopants": {"Dy": {"effective_coordination_number": 5.22, "oxygen_bond_angstrom": 2.262, "share_of_its_oxygens_on_Si": 0.63, "share_of_its_oxygens_on_Hf": 0.37}, "La": {"effective_coordination_number": 4.26, "oxygen_bond_angstrom": 2.356, "share_of_its_oxygens_on_Si": 0.43, "share_of_its_oxygens_on_Hf": 0.43}}, "Si_O_Si_bridges": 38, "oxygens_on_one_Si": 20, "O_O_bonds": 0}, "structure_from_the_learned_potentials": {"cell_angstrom": [10.5, 10.5, 30.0], "elements": "Si O O Si Si O O O O Si O O O Si O Si O Si O O O O Si O Si Si Si Si O O Si O O O Si Si Si Si O O O O Si O O O Si O O O O O O O O Si O O O O O O O O O Si O Si O Si O Si O O O Hf O O Hf O Hf Hf Hf O O Hf Hf O Hf O O O Hf O Hf O O O O O Hf Hf O O Hf O Hf O O O O O O Hf Hf O O Hf O O O O O Hf O Hf O O O Hf O Hf O O O Hf Hf O O Hf O O O O La O Dy Dy O La Dy O Dy O O O O La O O La O O O", "tags": "01111010111010101101110001110011001101001000010100111111110111100010000121221121212121122221121111212221221111211112212212112222221221121211212111111111111111111111", "positions_angstrom": [[6.169, 8.598, 8.73], [1.776, 2.408, 14.329], [9.705, 3.16, 9.923], [9.445, 9.862, 11.139], [0.144, 5.646, 14.612], [3.147, 6.063, 6.971], [2.993, 2.896, 9.645], [7.966, 6.501, 6.228], [5.259, 8.42, 10.104], [7.934, 10.22, 13.573], [9.252, 6.251, 13.926], [3.481, 0.656, 8.391], [4.754, 2.165, 15.382], [1.668, 5.991, 7.661], [8.653, 8.793, 14.041], [1.436, 3.488, 6.362], [2.319, 9.279, 13.512], [1.842, 9.104, 11.962], [7.749, 8.847, 8.922], [0.763, 3.907, 19.216], [5.052, 0.632, 10.46], [2.86, 5.279, 11.007], [9.06, 3.06, 6.708], [9.16, 4.525, 7.352], [2.323, 1.757, 8.578], [10.005, 3.967, 11.289], [8.029, 7.296, 14.357], [1.59, 6.212, 10.674], [2.502, 4.258, 5.349], [5.231, 5.897, 5.571], [8.493, 7.581, 9.719], [8.687, 4.016, 12.215], [0.892, 1.212, 9.1], [1.892, 6.64, 9.141], [4.584, 9.63, 11.031], [1.78, 3.504, 13.16], [6.396, 6.218, 6.715], [5.35, 3.727, 15.123], [6.425, 4.864, 7.652], [9.197, 1.808, 7.741], [9.029, 0.916, 13.862], [5.918, 7.503, 7.571], [6.14, 3.351, 7.075], [2.119, 2.193, 7.026], [5.834, 2.175, 8.145], [5.186, 4.135, 10.961], [3.899, 4.96, 5.998], [2.914, 9.647, 10.887], [10.445, 3.09, 5.767], [4.702, 3.563, 6.326], [1.672, 7.488, 11.692], [7.86, 1.824, 16.306], [0.195, 5.399, 10.897], [3.149, 3.213, 12.348], [6.681, 6.785, 13.615], [3.623, 3.817, 10.893], [5.897, 3.802, 16.705], [9.213, 0.553, 10.089], [7.493, 2.953, 6.193], [5.132, 10.406, 16.85], [7.59, 6.623, 10.618], [9.643, 8.378, 10.544], [0.402, 9.966, 11.961], [9.209, 6.753, 8.559], [0.376, 6.528, 6.74], [5.028, 0.92, 8.809], [8.058, 9.992, 11.966], [9.854, 1.72, 9.223], [5.696, 10.062, 8.309], [9.309, 6.097, 7.111], [1.32, 4.409, 7.722], [2.201, 4.49, 19.805], [7.409, 10.051, 22.833], [6.627, 3.776, 14.11], [2.156, 2.316, 24.599], [5.66, 3.687, 23.124], [7.368, 8.055, 19.092], [5.256, 6.282, 17.419], [3.911, 6.27, 24.226], [2.097, 8.677, 20.926], [2.159, 3.686, 23.126], [6.06, 1.605, 17.06], [9.159, 8.937, 23.126], [5.798, 8.588, 21.035], [5.662, 5.125, 24.65], [7.316, 2.533, 20.414], [0.283, 7.678, 20.498], [7.408, 7.525, 22.642], [0.411, 6.272, 24.226], [0.406, 7.524, 22.642], [9.159, 7.567, 24.599], [7.304, 4.865, 19.437], [7.382, 9.885, 20.237], [5.661, 10.375, 24.649], [9.81, 7.636, 16.896], [3.164, 1.247, 19.139], [0.604, 6.939, 15.536], [8.721, 0.957, 20.77], [2.156, 7.565, 24.601], [6.567, 0.028, 14.296], [2.158, 8.936, 23.128], [7.411, 6.272, 24.226], [3.904, 7.524, 22.643], [4.069, 8.457, 18.789], [0.409, 1.023, 24.224], [0.409, 10.05, 22.836], [10.395, 2.009, 20.433], [5.973, 0.857, 20.75], [0.339, 0.782, 18.969], [1.444, 5.106, 13.661], [0.405, 2.274, 22.64], [7.89, 7.46, 16.006], [9.119, 3.55, 21.054], [9.318, 4.704, 19.085], [7.192, 6.774, 20.561], [9.159, 10.375, 24.65], [3.903, 2.274, 22.64], [5.409, 4.767, 18.493], [0.411, 4.801, 22.837], [2.16, 10.374, 24.65], [2.406, 3.383, 20.999], [5.657, 2.317, 24.595], [9.317, 6.226, 20.45], [3.87, 7.542, 20.477], [2.162, 5.124, 24.651], [3.91, 1.023, 24.224], [9.156, 2.317, 24.596], [3.91, 4.8, 22.836], [5.657, 7.566, 24.598], [9.16, 3.688, 23.124], [9.875, 9.689, 16.638], [7.41, 1.023, 24.223], [3.909, 10.05, 22.836], [0.025, 1.82, 16.273], [2.154, 6.074, 20.235], [5.659, 8.938, 23.125], [4.294, 2.047, 20.477], [7.405, 2.276, 22.639], [5.759, 2.52, 18.876], [9.292, 0.935, 17.517], [9.16, 5.125, 24.65], [9.14, 8.829, 20.988], [7.41, 4.802, 22.834], [8.906, 2.65, 18.833], [4.102, 6.983, 13.79], [9.456, 5.828, 17.586], [8.667, 2.974, 14.539], [5.851, 8.284, 17.173], [7.446, 0.232, 18.42], [2.336, 9.863, 18.186], [6.846, 5.142, 11.984], [5.627, 3.533, 21.074], [4.413, 10.372, 14.612], [3.408, 4.184, 18.75], [0.434, 8.068, 18.571], [4.506, 8.295, 15.374], [0.551, 3.1, 12.176], [2.11, 2.678, 16.522], [4.221, 4.805, 14.768], [4.828, 9.26, 12.577], [0.593, 0.052, 14.626], [5.276, 6.112, 20.244], [10.221, 4.288, 15.34], [2.412, 0.401, 16.111]]}, "structure_after_r2SCAN": {"cell_angstrom": [10.5, 10.5, 30.0], "elements": "Si O O Si Si O O O O Si O O O Si O Si O Si O O O O Si O Si Si Si Si O O Si O O O Si Si Si Si O O O O Si O O O Si O O O O O O O O Si O O O O O O O O O Si O Si O Si O Si O O O Hf O O Hf O Hf Hf Hf O O Hf Hf O Hf O O O Hf O Hf O O O O O Hf Hf O O Hf O Hf O O O O O O Hf Hf O O Hf O O O O O Hf O Hf O O O Hf O Hf O O O Hf Hf O O Hf O O O O La O Dy Dy O La Dy O Dy O O O O La O O La O O O", "tags": "01111010111010101101110001110011001101001000010100111111110111100010000121221121212121122221121111212221221111211112212212112222221221121211212111111111111111111111", "positions_angstrom": [[6.169, 8.598, 8.73], [1.841, 2.321, 14.24], [9.703, 3.173, 9.886], [9.448, 9.846, 11.121], [0.204, 5.544, 14.526], [3.147, 6.063, 6.971], [3.008, 2.914, 9.608], [7.966, 6.501, 6.228], [5.255, 8.411, 10.092], [7.964, 10.138, 13.542], [9.336, 6.188, 13.836], [3.481, 0.656, 8.391], [4.811, 2.047, 15.31], [1.668, 5.991, 7.661], [8.702, 8.707, 13.95], [1.436, 3.488, 6.362], [2.36, 9.216, 13.468], [1.86, 9.066, 11.925], [7.749, 8.847, 8.922], [0.941, 3.741, 19.047], [5.056, 0.632, 10.458], [2.898, 5.269, 11.002], [9.06, 3.06, 6.708], [9.16, 4.525, 7.352], [2.323, 1.757, 8.578], [10.059, 3.931, 11.26], [8.103, 7.21, 14.274], [1.616, 6.185, 10.662], [2.502, 4.258, 5.349], [5.231, 5.897, 5.571], [8.492, 7.581, 9.708], [8.758, 3.95, 12.209], [0.892, 1.212, 9.1], [1.892, 6.64, 9.141], [4.595, 9.625, 11.011], [1.845, 3.428, 13.084], [6.396, 6.218, 6.715], [5.406, 3.61, 15.043], [6.425, 4.864, 7.652], [9.197, 1.808, 7.741], [9.062, 0.837, 13.795], [5.918, 7.503, 7.571], [6.14, 3.351, 7.075], [2.119, 2.193, 7.026], [5.834, 2.175, 8.145], [5.225, 4.14, 10.896], [3.899, 4.96, 5.998], [2.929, 9.628, 10.861], [10.445, 3.09, 5.767], [4.702, 3.563, 6.326], [1.689, 7.455, 11.681], [7.984, 1.698, 16.227], [0.227, 5.374, 10.894], [3.226, 3.168, 12.287], [6.744, 6.683, 13.56], [3.666, 3.812, 10.843], [6.023, 3.658, 16.599], [9.218, 0.563, 10.106], [7.493, 2.953, 6.193], [5.192, 10.261, 16.814], [7.598, 6.614, 10.606], [9.654, 8.369, 10.522], [0.422, 9.931, 11.934], [9.209, 6.753, 8.559], [0.376, 6.528, 6.74], [5.028, 0.92, 8.809], [8.038, 9.945, 11.927], [9.854, 1.72, 9.223], [5.696, 10.062, 8.309], [9.309, 6.097, 7.111], [1.32, 4.409, 7.722], [2.36, 4.303, 19.682], [7.58, 9.821, 22.708], [6.659, 3.667, 14.01], [2.326, 2.086, 24.474], [5.83, 3.457, 22.998], [7.545, 7.879, 18.956], [5.398, 6.129, 17.351], [4.082, 6.041, 24.101], [2.272, 8.465, 20.817], [2.33, 3.456, 23.001], [6.171, 1.445, 16.924], [9.329, 8.707, 23.001], [5.972, 8.39, 20.912], [5.832, 4.896, 24.525], [7.486, 2.307, 20.278], [0.465, 7.476, 20.37], [7.578, 7.295, 22.517], [0.582, 6.042, 24.101], [0.577, 7.294, 22.517], [9.33, 7.337, 24.474], [7.476, 4.687, 19.322], [7.546, 9.695, 20.123], [5.831, 10.146, 24.524], [9.9, 7.497, 16.829], [3.283, 1.067, 19.058], [0.686, 6.802, 15.482], [8.902, 0.747, 20.658], [2.327, 7.336, 24.476], [6.629, -0.089, 14.343], [2.329, 8.706, 23.002], [7.581, 6.042, 24.1], [4.074, 7.294, 22.518], [4.235, 8.275, 18.678], [0.58, 0.793, 24.099], [0.58, 9.82, 22.711], [10.568, 1.818, 20.301], [6.124, 0.656, 20.634], [0.494, 0.599, 18.838], [1.508, 5.021, 13.588], [0.576, 2.044, 22.515], [7.978, 7.359, 15.922], [9.285, 3.344, 20.935], [9.479, 4.519, 18.959], [7.384, 6.587, 20.425], [9.33, 10.145, 24.524], [4.073, 2.044, 22.515], [5.588, 4.604, 18.394], [0.581, 4.571, 22.711], [2.33, 10.145, 24.525], [2.543, 3.199, 20.88], [5.827, 2.087, 24.47], [9.512, 6.017, 20.328], [4.053, 7.352, 20.35], [2.332, 4.894, 24.526], [4.08, 0.793, 24.099], [9.327, 2.087, 24.47], [4.08, 4.57, 22.711], [5.827, 7.337, 24.472], [9.33, 3.458, 22.999], [9.985, 9.544, 16.525], [7.58, 0.794, 24.097], [4.079, 9.82, 22.711], [0.144, 1.716, 16.203], [2.307, 5.886, 20.105], [5.829, 8.708, 23.0], [4.466, 1.865, 20.342], [7.575, 2.046, 22.514], [5.906, 2.334, 18.753], [9.427, 0.786, 17.409], [9.331, 4.896, 24.524], [9.294, 8.599, 20.868], [7.581, 4.573, 22.709], [9.082, 2.464, 18.734], [4.147, 6.848, 13.704], [9.534, 5.675, 17.475], [8.701, 2.893, 14.442], [5.952, 8.136, 17.048], [7.59, 0.099, 18.346], [2.521, 9.693, 18.026], [6.918, 5.064, 11.912], [5.815, 3.331, 20.954], [4.435, 10.251, 14.564], [3.597, 3.998, 18.668], [0.586, 7.908, 18.458], [4.532, 8.158, 15.31], [0.633, 3.034, 12.079], [2.247, 2.573, 16.436], [4.252, 4.678, 14.74], [4.86, 9.253, 12.55], [0.654, -0.005, 14.536], [5.453, 5.925, 20.147], [10.261, 4.186, 15.233], [2.535, 0.291, 16.0]]}, "notes_on_the_results": {"known_limit": "Where our DFT code holds a lanthanide's 4f shell in the core, it uses pslibrary's PAW files with an added f projector. That projector was set by agreement with VASP, so a repeat in VASP isn't wholly independent. "}, "run_times": ["melt and quench of 2 cells with the learned potential PET-MAD, 64 runs (164 atoms): 2,774 to 5,912 s each on 4 vCPUs (AMD EPYC, Intel Xeon).", "r²SCAN relaxation in our DFT code, 128 runs (164 atoms): 111 to 2,070 s each on 16 vCPUs (AMD EPYC, Intel Xeon).", "HSE06 single point in our DFT code, 4 runs (164 atoms): 469 to 1,177 s each on 16 vCPUs (AMD EPYC, Intel Xeon)."]}